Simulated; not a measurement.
{"formula": "YCu3(OH)6Cl3", "space_group": "P-3m1", "property": "magnetic ground state among collinear orders", "method": {"name": "r²SCAN", "program": "dft", "known_error": "On insulators without a U in our tests, it told rightly whether a magnet has a net moment or is an antiferromagnet in 124 of 135, missed measured ordered moments by 0.4 μB on average, and gave an order to 9 of 22 that really have none. Its competing phases and elements may have used one too. Put on one zero, their energies agreed within 0.13 meV per atom in nine of ten, but about one magnetic run in fifty ended in another state."}, "notes": ["The moments are spins alone, and a site's is that within a sphere whose radius is about 0.4 of its atom's shortest bond."], "caution": "Some of these results are doubtful; see the notes after them.", "structure": {"cell": {"a": 6.765, "c": 5.587}, "sites": [["Y", "1a", 0, 0, 0], ["Cu", "3e", 0.5, 0, 0], ["O", "6i", 0.1915, 0.8085, 0.1321], ["H", "6i", 0.2071, 0.7929, 0.3037], ["Cl", "1b", 0, 0, 0.5], ["Cl", "2d", "1/3", "2/3", 0.6286]], "relaxed_in": "r²SCAN", "starting_structure": "a calculated one from the Open Quantum Materials Database"}, "values": {"magnetic_order": "antiferromagnetic", "kind_of_order_is_decided_in_this_method": true, "net_moment_μB_per_formula_unit": 0.0, "site_moments_μB": {"Cu": [0.68, -0.68], "O": [0.06, -0.06, 0.0]}, "list_of_orders": [{"order": "spins opposed in 2/3 of the Cu–Cu pairs at 3.38 Å, all at 5.59 Å and 2/3 at 5.85 Å", "energy_meV_per_magnetic_atom": -9.6}, {"order": "spins opposed in 2/3 of the Cu–Cu pairs at 3.38 Å, none at 5.59 Å and 2/3 at 5.85 Å", "energy_meV_per_magnetic_atom": -9.5}, {"order": "the ground state's order (spins opposed in 2/3 of the Cu–Cu pairs at 3.38 Å, all at 5.59 Å and 1/3 at 5.85 Å)", "energy_meV_per_magnetic_atom": -9.4}, {"order": "spins opposed in 2/3 of the Cu–Cu pairs at 3.38 Å, none at 5.59 Å and 1/3 at 5.85 Å", "energy_meV_per_magnetic_atom": -9.3}, {"order": "parallel spins", "energy_meV_per_magnetic_atom": 0}]}, "ground_state": {"method": "r²SCAN", "program": "dft", "energy_above_hull_meV_per_atom": 0}, "notes_on_the_results": {"notes": ["By their coarse meshes of k-points, the list's energies can be several meV off.", "Spins are opposed in 2/3 of the Cu–Cu pairs at 3.38 Å.", "This is the lowest state found from nine collinear starts. The list's distances and energies, per Cu, are from rougher runs with fewer k-points, on the structure relaxed from parallel spins. With the two compared states relaxed and with the full k-points, this state lies 11.1 meV per Cu below parallel spins. The order that is lowest in the list has no final run to set against this one, so the pattern of the opposed spins is in doubt. The list leaves out further states, from −5.1 up.", "By our own fit to the orders' energies, the Cu–Cu pairs at 3.38 Å favour opposed spins, yet this order has 1/3 of them parallel. So a non-collinear order, which this search leaves out, is likely to be lower on the undistorted crystal, although this order's distortion can make up for that.", "In its magnetic order, a distortion shifts atoms by up to 0.03 Å, which is averaged out in the structure that is given.", "Without a U, the gap in r²SCAN of a compound with moments on an open d shell can be several times too narrow."]}}